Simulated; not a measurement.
{"formula": "C4H16I4N2O2Sn", "space_group": "P2_1/c", "property": "relaxed structure and formation energy", "method": {"name": "r²SCAN+rVV10", "program": "dft", "known_error": "On molecular and organic crystals with hydrogen in our tests, none with a Hubbard U, it put 14 formation energies 0.1 eV per atom below their measured enthalpies, and made volumes 5% too small, on average. Its competing phases and elements may have used any of our builds. Put on one zero, their energies agreed within 0.13 meV per atom in nine of ten, but about one magnetic run in fifty ended in another state."}, "notes": ["The values with spin–orbit coupling rest on a further run, with no atom moved. All the others leave it out.", "The hull is built from a list of measured and predicted phases of these elements, in the same method. Most of those were relaxed by a learned potential and then loosely by DFT, which in a few left the potential's cell as it was.", "The formation energy leaves out zero-point energy, which matters with so much hydrogen, and in our tests those of compounds rich in N–H bonds lay 0.06 to 0.19 eV per atom below their measured enthalpies.", "An organic compound can lie far above the hull and still keep, since its bonds change only over high barriers.", "The groups are judged by their atoms' distances, and leave out bonds to metals.", "A label such as H1 counts that element's sites, in the structure's order.", "Another structure of this formula may hold other molecules, as an isomer does, and then isn't a form of the same compound.", "The gap in r²SCAN+rVV10 is typically 20 to 30% too narrow, by our tests.", "With spin–orbit coupling a gap in r²SCAN+rVV10 is usually too narrow, so it needn't be nearer the real one than the gap without."], "caution": "Some of these results are doubtful; see the notes after them.", "values": {"formation_energy_eV_per_atom": -0.441, "energy_above_hull_meV_per_atom": 85, "cohesive_energy_eV_per_atom": 3.64, "band_gap_eV": 1.26, "gap_is_direct": true, "least_direct_gap_eV": 1.26, "density_g_per_cm3": 3.21, "volume_Å3_per_atom": 13.38, "magnetic_order": "none", "formation_energy_with_spin_orbit_eV_per_atom": -0.437, "band_gap_with_spin_orbit_eV": 1.02, "least_direct_gap_with_spin_orbit_eV": 1.02, "covalent_groups_of_non_metals_per_formula_unit": {"C2H8NO": 2}, "dimensions_of_bonding": 2, "is_polar": false, "nearest_neighbours_Å": {"H–O": 0.97, "N–H": 1.03, "H–C": 1.09, "H–I": 2.69, "Sn–I": 3.14}, "neighbours": {"N": "3 H at 1.03 Å and 1 C at 1.49 Å", "H1 and H3": "1 N at 1.03 Å, facing 1 I at 2.69 to 2.73 Å (N–H···I 140 to 171°)", "H2, H4, H6 and H7": "1 C at 1.09 to 1.10 Å", "H5": "1 N at 1.03 Å, facing 1 O at 1.97 Å (N–H···O 139°)", "H8": "1 O at 0.97 Å, facing 1 I at 2.83 Å (O–H···I 142°)", "Sn": "6 I (2 at 3.14, 2 at 3.18 and 2 at 3.19 Å) [SnI₆ octahedron]", "C1": "2 H at 1.09 Å (109° apart), 1 N at 1.49 Å and 1 C at 1.50 Å (N–C–C 110°)", "C2": "2 H at 1.09 and 1.10 Å (108° apart), 1 O at 1.43 Å and 1 C at 1.50 Å (O–C–C 108°)", "O": "1 H at 0.97 Å and 1 C at 1.43 Å", "I1": "1 H at 2.73 Å (bonded to another atom) and 2 Sn at 3.18 and 3.19 Å (Sn–I–Sn 162°)", "I2": "1 H at 2.69 Å (bonded to another atom) and 1 Sn at 3.14 Å"}, "lowest_mixture_of_other_formulas": [{"formula": "NH4I", "space_group": "P4/nmm", "share_of_atoms": 0.414, "formation_energy_eV_per_atom": -0.499, "structure_is_from": "the Materials Project"}, {"formula": "H2O", "space_group": "R-3", "share_of_atoms": 0.207, "formation_energy_eV_per_atom": -1.067, "structure_is_from": "the Materials Project"}, {"formula": "CH4", "space_group": "I-43m", "share_of_atoms": 0.172, "formation_energy_eV_per_atom": -0.258, "structure_is_from": "the Materials Project"}, {"formula": "SnI2", "space_group": "P3m1", "share_of_atoms": 0.103, "formation_energy_eV_per_atom": -0.523, "structure_is_by_analogy": true}, {"formula": "C", "share_of_atoms": 0.103}], "energy_above_that_mixture_meV_per_atom": 85}, "measured": ["Measured at 296 K: a = 10.196 Å, b = 9.023 Å, c = 8.930 Å and β = 100.36° (Tsai et al., ACS Energy Letters, 2018; COD 4516199). The relaxed volume is 4.0% smaller. In the measured cell, the relaxed fractional coordinates put every atom but H within 0.08 Å of its measured place, and every H within 0.27 Å. A measured place of H is often rough, above all where it was found with X-rays, which hardly see H and put it too near the atom that it is bonded to.", "Measured: volume 13.93 Å³/atom (296 K, diffraction)."], "structure": {"cell": {"a": 9.998, "b": 8.929, "c": 8.852, "beta": 100.85}, "sites": [["N", "4e", 0.2789, 0.0722, 0.4712], ["H", "4e", 0.206, 0.0017, 0.4119], ["H", "4e", 0.2393, 0.0504, 0.6956], ["H", "4e", 0.2412, 0.1797, 0.4655], ["H", "4e", 0.2618, 0.704, 0.0968], ["H", "4e", 0.362, 0.0746, 0.4177], ["H", "4e", 0.3862, 0.6706, 0.2642], ["H", "4e", 0.4106, 0.0927, 0.6833], ["H", "4e", 0.4611, 0.7243, 0.5417], ["Sn", "2a", 0, 0, 0], ["C", "4e", 0.3219, 0.0253, 0.635], ["C", "4e", 0.3532, 0.6393, 0.1433], ["O", "4e", 0.4569, 0.6681, 0.0561], ["I", "4e", 0.0249, 0.715, 0.7907], ["I", "4e", 0.3169, 0.0436, 0.0695]], "relaxed_in": "r²SCAN+rVV10", "before_relaxation": {"source": "a measured one from the Crystallography Open Database", "space_group": "P2_1/c", "cell": {"a": 10.196, "b": 9.023, "c": 8.93, "beta": 100.36}, "sites": [["N", "4e", 0.2787, 0.071, 0.4697], ["H", "4e", 0.2065, 0.0197, 0.4292], ["H", "4e", 0.2547, 0.0466, 0.6889], ["H", "4e", 0.2592, 0.1673, 0.4669], ["H", "4e", 0.2727, 0.6912, 0.1056], ["H", "4e", 0.3433, 0.0543, 0.4169], ["H", "4e", 0.3865, 0.6617, 0.2462], ["H", "4e", 0.403, 0.0795, 0.6741], ["H", "4e", 0.4573, 0.7403, 0.5457], ["Sn", "2a", 0, 0, 0], ["C", "4e", 0.3237, 0.0241, 0.6305], ["C", "4e", 0.3534, 0.635, 0.141], ["O", "4e", 0.4501, 0.6695, 0.0513], ["I", "4e", 0.0202, 0.717, 0.7873], ["I", "4e", 0.3112, 0.0432, 0.0667]]}}, "notes_on_the_results": {"notes": ["DFT reaches this structure both by itself and after a learned potential has taken the relaxation's first steps. No distortion of lower symmetry was looked for, except any that an order of spins or orbitals brings, so the crystal may be unstable against one.", "Through its 6 I, Sn shares corners with 4 Sn (Sn–I–Sn 162°). That count leaves out N, C and O.", "The strongest bonds, judged by their lengths, form layers and separate C₂H₈ON groups, and the shortest contact between those is H–O at 1.97 Å. That joins two of one kind of part, and not parts of different kinds. Between atoms other than H it is N–O at 2.83 Å.", "The formation energy is relative to N₂ molecules, H₂ molecules, grey Sn, graphite, O₂ molecules and solid I₂.", "Another structure of this formula, in space group Pnma, lies 6 meV per atom above the crystal.", "The relaxed crystal is itself among the listed phases, and the Materials Project or the COD lists a sample in its space group.", "No moments survive from a start with parallel spins.", "The band gap is direct, at the zone-boundary point k = (0.5, 0, 0). Here k is in the reciprocal axes of the conventional cell.", "Its band edges weren't searched for again with spin–orbit coupling, so its gap with that may be too wide."]}, "run_times": {"relaxation_and_ground_state": ["The learned potential PET-MAD, first guess at the structure, which DFT may not use (58 atoms): 20 s on 4 vCPUs (Intel Xeon).", "r²SCAN+rVV10 single point, 3 runs (58 atoms): from 10 s (12 k-points) to 23 s (18 k-points, spin-polarised) on 16 vCPUs (AMD EPYC), summing to 52 s.", "r²SCAN+rVV10 relaxation, 4 runs (58 atoms): from 14 s (12 k-points, 3 steps) to 34 s (18 k-points, 11 steps) on 16 vCPUs (AMD EPYC), summing to 1.7 min.", "r²SCAN+rVV10 single point with band energies, 4 runs (58 atoms, 18 k-points): from 14 s (bands at 12 k-points) to 40 s (bands at 60 k-points) on 16 vCPUs (AMD EPYC), summing to 89 s.", "r²SCAN+rVV10+SOC single point with band energies (58 atoms, 12 k-points, bands at 12 k-points): 35 s on 16 vCPUs (AMD EPYC).", "Together these used 75 vCPU-minutes."]}}